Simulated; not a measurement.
{"formula": "HgS", "space_group": "Pm-3n", "property": "band gap", "method": {"name": "HSE06, without phonons or spin–orbit coupling, but for the values that name the coupling", "program": "dft", "known_error": "In our tests on 27 semiconductors to which it gave under 1 eV, HSE06 missed the measured gap by 0.2 eV on average."}, "notes": ["The change that spin–orbit coupling makes to the gap is from HSE06 made self-consistent with it."], "caution": "The crystal's structure or ground state is in some doubt; see the notes after the results.", "values": {"band_gap_eV": 0.68, "gap_type": "direct", "valence_top_at": "Γ", "conduction_bottom_at": "Γ", "least_direct_gap_eV": 0.68, "band_gap_with_spin_orbit_eV": 0.65, "least_direct_gap_with_spin_orbit_eV": 0.65}, "measured": ["Measured on HgS (trigonal): band gap 2.0 eV (approximate value).", "Measured on HgS (P3221): band gap 2.0 eV.", "Measured on HgS (hexagonal, P3121): band gap 2.0 eV (300 K).", "Measured on HgS (cinnabar (alpha), P3121): band gap 2.1 eV (direct).", "Measured on HgS (phase not stated): band gap 2.0 eV (pigment vermilion)."], "structure": {"cell": {"a": 7.26}, "sites": [["Hg", "6c", 0.25, 0, 0.5], ["S", "6d", 0.25, 0.5, 0]], "relaxed_in": "r²SCAN+rVV10", "starting_structure": "a calculated one from the Alexandria database"}, "ground_state": {"method": "r²SCAN+rVV10", "program": "dft", "energy_above_hull_meV_per_atom": 168, "band_gap_eV": 0.08, "band_gap_with_spin_orbit_eV": 0.07, "magnetic_order": "none"}, "notes_on_the_results": {"notes": ["The coupling changes the ground state's gap by at most a third, and on average narrows its direct gaps by under a third of the least one, so the bands are taken not to be inverted by it.", "The remaining notes are on the crystal's structure and ground state.", "The crystal lies 168 meV per atom above another structure of this formula, a measured one (COD 9012082) in space group P3_221."]}, "run_times": {"this_property": ["HSE06 single point with band energies, 4 runs (12 atoms): from 17 s (3×3×3 k-mesh, bands at 3 k-points) to 41 s (54 k-points, bands at 2 k-points) on 16 vCPUs (AMD EPYC), summing to 1.8 min.", "HSE06+SOC single point (12 atoms, 3×3×3 k-mesh): 46 s on 16 vCPUs (AMD EPYC).", "HSE06+SOC single point with band energies (12 atoms, 3×3×3 k-mesh, bands at 3 k-points): 2.5 min on 16 vCPUs (AMD EPYC).", "Together these used 81 vCPU-minutes."]}}